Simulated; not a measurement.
{"formula": "Sc4CS", "space_group": "Imma", "property": "electric field gradients and quadrupole couplings", "method": {"name": "r²SCAN", "program": "dft", "known_error": "In our tests on 74 crystals, 83 quadrupole couplings of various elements lay typically 10% from the measured ones, and within 25% four times in five, though small ones can be far off."}, "notes": ["The gradients are for atoms at rest. Vzz is the tensor's principal value of largest size. A coupling is the size of eQVzz/h, for the isotope's tabulated quadrupole moment Q (Stone, IAEA, INDC(NDS)-0833, 2021). A site's number counts its element's sites in the structure's order."], "caution": "Some of these results are doubtful; see the notes after them.", "structure": {"cell": {"a": 6.838, "b": 6.996, "c": 9.73}, "sites": [["Sc", "8h", 0, 0.029, 0.2586], ["Sc", "8i", 0.2382, 0.25, 0.4836], ["C", "4c", 0.25, 0.25, 0.25], ["S", "4a", 0, 0, 0]], "relaxed_in": "r²SCAN", "starting_structure": "a calculated one from the Alexandria database"}, "values": {"sites": {"Sc1": {"Vzz_1e21_V_per_m2": 1.98, "asymmetry": 0.04, "Vzz_axis": "along c (towards a neighbouring S)", "isotope": "45Sc", "quadrupole_coupling_size_MHz": 10.6, "highest_NQR_line_MHz": 2.26}, "Sc2": {"Vzz_1e21_V_per_m2": -2.13, "asymmetry": 0.9, "Vzz_axis": "towards a neighbouring C", "isotope": "45Sc", "quadrupole_coupling_size_MHz": 11.4, "highest_NQR_line_MHz": 2.22}, "C": {"Vzz_1e21_V_per_m2": -0.33, "asymmetry": 0.5}, "S": {"Vzz_1e21_V_per_m2": -1.78, "asymmetry": 0.37, "isotope": "33S", "quadrupole_coupling_size_MHz": 2.99, "highest_NQR_line_MHz": 1.53}}}, "ground_state": {"method": "r²SCAN", "program": "dft", "energy_above_hull_meV_per_atom": 51, "magnetic_order": "none"}, "notes_on_the_results": {"notes": ["At C and S, a coarser mesh of k-points may change the gradient by up to a quarter, or by 0.04 × 10²¹ V/m² where it is small.", "Where the asymmetry is near 1, Vzz's sign and axis say little."]}, "run_times": {"this_property": ["r²SCAN single point with electric field gradients, 2 runs (12 atoms): 9 s (400 k-points) and 12 s (800 k-points) on 16 vCPUs (AMD EPYC)."]}}